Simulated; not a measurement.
{"series": "A molecule breaks one of a surface atom's bonds (the proton's relay: none; the surface: Si(100)-(2×1), with one H on each dimer atom; the site: 1; the bond: to *O (a back bond); the atom's end groups: H; the atom's bonds to the solid: 3; the O atoms in its back bonds: 2)", "what_changes": "the etchant", "about": "These values are gathered from the members' own records, and the series may have further members that aren't given here. A pair of members is compared in the methods that have both. The methods disagree on it if two put it in opposite orders, each by more than any stated margin, and it's otherwise too close to tell if one is within that margin. Signs are counted likewise. A percentage is null where the mean size is within the margin. Agreement between methods doesn't show that they're right.", "quantities": [{"quantity": "the reaction energy, in eV", "methods_and_checks": [{"for": ["F₂", "H₂O₂"], "about": "Plane-wave PAW DFT on slabs in VASP 6.6.1, with no zero-point terms. A learned potential proposed the structures, r²SCAN+rVV10 converged them, and any other method is a single point on those. Where 17 saddles from the same search were set against experiments, mostly for small molecules on silicon and metals, r²SCAN+rVV10's energy from the gas was off by 0.38 eV on average (70% of their mean size), and too low in 16. Against seven measured activation energies of eliminations from silanes, halodisilanes and germanes in the gas, r²SCAN+rVV10 with zero-point terms was off by 0.18 eV on average (8%), and missed our mark on the changes between like reactions (0.28 eV off, or about 100% of their mean size). On those molecules ωB97M-V (7%) and CCSD(T) (5%) met our marks. The highest step of one atom's removal didn't predict the measured activation energies of eight whole etches of Si and SiO₂, and missed our mark. Three of those, all by halogens or their atoms, had a stage for which no path to a stable product was found, and the other five were off by 0.8 eV on average (about 80%). These checks, and any counts of repeated searches, are from calculations in our DFT code, another code. The quickest 26 of 28 steps that were searched afresh in both codes had the same sort of outcome, though in one a search found only a part of the path. Their r²SCAN+rVV10 barriers and other energies differed by a mean 0.018 eV (under 2%), and by at most 0.05 eV but for two reaction energies (0.13 and 0.28 eV), whose searches probably found different products. The other 2 weren't compared. RPBE has no dispersion term, so can put a state that dispersion binds, as it does a large adsorbed molecule, far too high. The methods' agreement is therefore also counted without it."}, {"for": ["HCl"], "about": "Plane-wave PAW DFT on slabs in VASP 6.6.1, with no zero-point terms. A learned potential proposed the structures, r²SCAN+rVV10 converged them, and any other method is a single point on those. Where 17 saddles from the same search were set against experiments, mostly for small molecules on silicon and metals, r²SCAN+rVV10's energy from the gas was off by 0.38 eV on average (70% of their mean size), and too low in 16. Against seven measured activation energies of eliminations from silanes, halodisilanes and germanes in the gas, r²SCAN+rVV10 with zero-point terms was off by 0.18 eV on average (8%), and missed our mark on the changes between like reactions (0.28 eV off, or about 100% of their mean size). On those molecules ωB97M-V (7%) and CCSD(T) (5%) met our marks. The highest step of one atom's removal didn't predict the measured activation energies of eight whole etches of Si and SiO₂, and missed our mark. Three of those, all by halogens or their atoms, had a stage for which no path to a stable product was found, and the other five were off by 0.8 eV on average (about 80%). These checks, and any counts of repeated searches, are from calculations in our DFT code, another code. The quickest 26 of 28 steps that were searched afresh in both codes had the same sort of outcome, though in one a search found only a part of the path. Their r²SCAN+rVV10 barriers and other energies differed by a mean 0.018 eV (under 2%), and by at most 0.05 eV but for two reaction energies (0.13 and 0.28 eV), whose searches probably found different products. The other 2 weren't compared. RPBE has no dispersion term, so can put a state that dispersion binds, as it does a large adsorbed molecule, far too high. The methods' agreement is therefore also counted without it. A value “on a cluster” is a hybrid's on the slab, corrected to the named method on a cluster that is cut from it, and so isn't independent of that hybrid's."}], "members": [{"member": "F₂", "note": "Its own record lists a doubt. A search for the etchant's first reaction there has a record of its own.", "r²SCAN+rVV10": -1.81, "HSE06-D3(BJ)": -1.47, "rev-vdW-DF2": -1.83, "RPBE": -1.32}, {"member": "HCl", "note": "Its own record lists a doubt.", "r²SCAN+rVV10": -0.18, "CCSD(T) on a cluster": 0.0, "HSE06-D3(BJ)": -0.14, "rev-vdW-DF2": -0.23, "RPBE": 0.19, "ωB97M-V on a cluster": -0.09}, {"member": "H₂O₂", "note": "Its own record lists a doubt. A search for the etchant's first reaction there has a record of its own.", "r²SCAN+rVV10": -0.39, "HSE06-D3(BJ)": -0.17, "rev-vdW-DF2": -0.42, "RPBE": 0.3}], "agreement": {"margin": 0.03, "all methods but RPBE and CCSD(T) on a cluster and ωB97M-V on a cluster": {"on_each_member's_sign": {"agree": 3, "disagree": 0}, "on_each_pair's_order": {"agree": 2, "disagree": 0, "too_close_to_tell": 1}}, "all methods": {"on_each_member's_sign": {"agree": 1, "disagree": 2}, "on_each_pair's_order": {"agree": 2, "disagree": 1}}, "HSE06-D3(BJ) against r²SCAN+rVV10": {"on_each_member's_sign": {"agree": 3, "disagree": 0}, "on_each_pair's_order": {"agree": 2, "disagree": 0, "too_close_to_tell": 1}, "mean_difference": 0.2, "mean_absolute_difference_as_percent_of_the_mean_size": 25.2, "mean_absolute_difference_in_changes_between_members_as_percent_of_their_mean_size": 18.4}, "rev-vdW-DF2 against r²SCAN+rVV10": {"on_each_member's_sign": {"agree": 3, "disagree": 0}, "on_each_pair's_order": {"agree": 3, "disagree": 0}, "mean_difference": -0.0333, "mean_absolute_difference_as_percent_of_the_mean_size": 4.2, "mean_absolute_difference_in_changes_between_members_as_percent_of_their_mean_size": 1.8}, "RPBE against r²SCAN+rVV10": {"on_each_member's_sign": {"agree": 1, "disagree": 2}, "on_each_pair's_order": {"agree": 2, "disagree": 1}, "mean_difference": 0.517, "mean_absolute_difference_as_percent_of_the_mean_size": 65.1, "mean_absolute_difference_in_changes_between_members_as_percent_of_their_mean_size": 19.6}}}]}